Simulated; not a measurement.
{"formula": "SrEuAu2Sb2", "space_group": "P-3m1", "property": "electric field gradients and quadrupole couplings", "method": {"name": "r²SCAN+rVV10", "program": "dft", "known_error": "These runs use the DFT code's usual PAW data, as the ground state did."}, "notes": ["The gradients are for atoms at rest. Vzz is the tensor's principal value of largest size. A coupling is the size of eQVzz/h, for the isotope's tabulated quadrupole moment Q (Stone, IAEA, INDC(NDS)-0833, 2021).", "Spin–orbit coupling is left out, which can move the gradients at and beside Eu, Au and Sb. In our tests it moved some heavy elements' by next to nothing, and Bi's in Bi₂Se₃ by over half.", "We haven't compared a gradient at Eu with measurement, so the known error doesn't cover it.", "The gradients are those of the magnetic state, whose order, uneven filling of the orbitals or slight distortion can give a site a gradient or an asymmetry that the structure's symmetry forbids. Where it makes a site's atoms differ, the largest is given. An NQR line leaves out the hyperfine field of that order, which would split it.", "The remaining notes are on the crystal's structure and ground state.", "r²SCAN can make the volume of a compound of divalent Eu 5% too small."], "caution": "Some of these results are doubtful; see the notes after them.", "values": {"sites": {"Sr": {"Vzz_1e21_V_per_m2": 0.1, "asymmetry": 0.0, "isotope": "87Sr", "quadrupole_coupling_size_MHz": 0.77, "highest_NQR_line_MHz": 0.128}, "Eu": {"Vzz_1e21_V_per_m2": 0.73, "asymmetry": 0.0, "isotope": "151Eu", "quadrupole_coupling_size_MHz": 15.8, "highest_NQR_line_MHz": 4.75}, "Au": {"Vzz_1e21_V_per_m2": 36.8, "asymmetry": 0.0, "Vzz_axis": "along c", "isotope": "197Au", "quadrupole_coupling_size_MHz": 486, "highest_NQR_line_MHz": 243}, "Sb": {"Vzz_1e21_V_per_m2": -23.0, "asymmetry": 0.0, "isotope": "121Sb", "quadrupole_coupling_size_MHz": 302, "highest_NQR_line_MHz": 90.5}}}, "structure": {"cell": {"a": 4.687, "c": 8.514}, "sites": [["Sr", "1a", 0, 0, 0], ["Eu", "1b", 0, 0, 0.5], ["Au", "2d", "1/3", "2/3", 0.2634], ["Sb", "2d", "1/3", "2/3", 0.7461]], "relaxed_in": "r²SCAN+rVV10", "starting_structure": "a calculated one from the Open Quantum Materials Database"}, "ground_state": {"method": "r²SCAN+rVV10", "program": "dft", "energy_above_hull_meV_per_atom": 1, "magnetic_order": "ferromagnetic", "kind_of_order_is_decided_in_this_method": false}, "notes_on_the_results": {"notes": ["By Löwdin's projections in the DFT code, Au's d orbitals hold 9.68 electrons, and dxy + dx²−y² − (dxz + dyz)/2 − dz² is −0.06, with z along the axis of Vzz. These counts move charge from anions to cations, so they compare only between sites with like neighbours, and to about 0.03 electron. A positive imbalance makes Vzz more positive, but uneven p orbitals, which aren't counted, often outweigh it.", "The gradient at Au is less sure than the known error says. Those of linear gold(I) were 11 to 38% too small, and those of square-planar gold(III) up to 1.9 mm/s off, most of all where the measured one is near zero.", "At Sr, Eu and Sb, a coarser mesh of k-points may change the gradient by up to a quarter, or by 0.04 × 10²¹ V/m² where it is small.", "The remaining notes are on the crystal's structure and ground state.", "The magnetic order is undecided, since the lowest states are too close to rank with confidence.", "r²SCAN puts europium's filled 4f states too high, which often closes a gap, and then makes its magnetic order unreliable. In that functional the crystal's electrons nearly fill whole bands, so the real one may well be a semiconductor.", "Spin–orbit coupling takes the ground state's density of states at the Fermi level from 0.11 to 0.14 per eV per atom.", "r²SCAN+rVV10 can choose the wrong magnetic order in a metal."]}, "run_times": {"this_property": ["r²SCAN+rVV10 single point with electric field gradients (6 atoms, 3,000 k-points, spin-polarised): 2.8 min on 16 vCPUs (Intel Xeon).", "r²SCAN+rVV10 single point with electric field gradients on a coarser k-mesh as a check (6 atoms, 1,536 k-points, spin-polarised): 1.7 min on 4 vCPUs (Intel Xeon).", "r²SCAN+rVV10 single point (6 atoms, 648 k-points, spin-polarised): 32 s on 16 vCPUs (Intel Xeon).", "Together these used 61 vCPU-minutes."]}}